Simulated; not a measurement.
{"material": "amorphous La₅₂Al₂₁Lu₁₆Sc₁₁ oxide", "family": "amorphous high-κ oxides", "design": {"base": "La", "second": "Sc", "second_percent": 11, "third": "Lu", "third_percent": 16, "fourth": "Al", "fourth_percent": 21, "nitrogen": 0}, "nominal_atomic_percent": {"Al": 8.4, "La": 20.8, "Lu": 6.4, "O": 60.0, "Sc": 4.4}, "method": "One cell of this glass, which learned potentials quenched from the melt and DFT then relaxed. One cell's values scatter about the glass's. Springs kept the hot anions from pairing. So fast a quench leaves more disorder than a real glass has, and the composition may really crystallise or unmix. VASP then calculated the cells in r²SCAN+rVV10 at one k-point, without spin. A cell counts as relaxed if no force is over 0.15 eV/Å. A learned potential proposes how the ions follow a strain or a field, and directions in which it slides are pinned. That can leave one cell's modulus a fifth too high. The moduli are Voigt's averages, an upper bound. Neighbours are counted within 1.32 times the cation's usual distance to its three nearest anions, and their means are over the cations. The mean bond length averages each kind of bond's median. The formation energy is from the elements' crystals and molecules, whose runs had their own cutoff and k-meshes, with no correction. The electrons' responses are plain r²SCAN's. The spectrum is of independent electrons on a finer mesh, with the empty bands raised by HSE06's shift. Tauc's line is fitted where α is 30,000 to 200,000 per cm, and no gap is given where it ends well below the cells' lowest transitions. The index is at 633 nm, from ε∞ in a finite field, with that spectrum's dispersion.", "check_against_measurements": {"summary": "Against measurements on dense films and bulk glasses of oxides and oxynitrides, this method's mean error, and its root-mean-square error in a change, were: density 1% low and 5% (45 cases); Young's modulus 18% low and 21% (29 cases); index 1% high and 3% (34 cases); dielectric constant κ 3% low and 37% (76 cases); Tauc gap 13% low and 23% (31 cases, and 1 with no value). Over amorphous materials of all sorts, they were 1% high and 2% for 50 bond lengths, and 1% high and 13% for 53 coordination numbers. No formation energy or thermal conductivity was compared.", "properties": {"density": {"bar": "met", "least_change_taken_as_resolved": "12%"}, "Young's modulus": {"bar": "missed, with an error in a change of 21% (23% among films), against a bar of 11% and 64% for predicting no change", "least_change_taken_as_resolved": "26%"}, "refractive index": {"bar": "missed, with an error in a change of 4.1% among films, against a bar of 3.5% and 19% for predicting no change", "least_change_taken_as_resolved": "7%"}, "dielectric constant κ": {"bar": "missed, with an error in a change of 37% (45% among films), against a bar of 15% and 90% for predicting no change", "least_change_taken_as_resolved": "57%"}, "Tauc gap": {"bar": "missed, with an error in a change of 23%, against a bar of 9% and 39% for predicting no change", "least_change_taken_as_resolved": "26%"}, "mean bond length": {"bar": "missed, with an error in a change of 2.7% among films, against a bar of 2% and 22% for predicting no change", "least_change_taken_as_resolved": "4%"}, "mean coordination number": {"bar": "missed, with an error in a change of 13% (15% among films), against a bar of 10% and 69% for predicting no change", "least_change_taken_as_resolved": "17%"}}}, "known_limit": "In the comparison with measurements, five of nine films with much La or Zr had a calculated κ of 1.6 to 1.8 times the measured one, though two of LaLuO₃ had a third too little. So a rise in κ that comes from adding either may not be real.", "atoms_in_the_cell": {"Al": 8, "La": 21, "Lu": 6, "O": 60, "Sc": 5}, "density_g_per_cm3": 6.042, "youngs_modulus_gpa": 82.415, "mean_coordination": 5.9, "mean_bond_length_angstrom": 2.302, "formation_energy_ev_per_atom": -3.632, "bulk_modulus_gpa": 67.671, "shear_modulus_gpa": 31.771, "failures": [], "structure_from_the_learned_potential": {"cubic_cell_side_angstrom": 11.402, "positions_angstrom": {"Al": [[10.333, 6.201, 4.95], [1.587, 8.493, 9.497], [2.312, 11.25, 4.647], [2.938, 3.122, 9.546], [9.662, 6.501, 1.875], [8.807, 9.407, 1.604], [1.626, 0.611, 1.576], [10.628, 7.062, 10.528]], "La": [[6.819, 6.691, 5.635], [7.495, 0.97, 1.426], [5.864, 10.641, 6.031], [4.372, 3.438, 6.271], [7.415, 1.633, 9.092], [3.416, 6.503, 0.114], [4.408, 8.162, 8.147], [0.833, 2.954, 5.506], [0.545, 4.044, 1.456], [1.216, 8.694, 1.987], [2.902, 6.319, 4.308], [10.838, 10.452, 10.449], [4.002, 10.829, 11.37], [10.225, 0.062, 7.039], [2.624, 0.246, 8.091], [1.455, 5.696, 7.791], [7.334, 9.455, 9.977], [6.226, 5.206, 8.906], [4.833, 2.952, 0.339], [9.551, 7.731, 7.701], [5.263, 9.079, 2.871]], "Lu": [[10.599, 0.98, 3.161], [7.698, 2.026, 5.295], [9.188, 3.987, 3.382], [4.465, 1.445, 3.458], [11.324, 2.702, 9.497], [5.859, 4.67, 3.071]], "O": [[2.589, 7.047, 9.368], [1.27, 11.239, 3.168], [2.293, 4.764, 5.824], [2.649, 2.756, 7.865], [4.094, 4.383, 9.981], [5.049, 5.867, 7.037], [7.285, 4.174, 4.605], [3.969, 10.642, 4.288], [1.5, 3.686, 10.463], [8.943, 10.638, 0.36], [6.864, 8.433, 7.673], [10.301, 9.407, 6.02], [5.203, 6.67, 3.778], [2.762, 1.544, 4.985], [9.315, 3.345, 9.551], [3.57, 8.664, 1.275], [5.622, 11.271, 2.118], [9.114, 10.455, 3.003], [2.66, 7.661, 6.646], [8.983, 7.333, 4.994], [3.53, 1.553, 10.152], [8.78, 2.233, 7.103], [7.248, 8.609, 1.262], [10.955, 1.068, 5.193], [0.642, 8.104, 10.957], [8.056, 5.724, 2.021], [0.4, 9.04, 8.322], [10.869, 6.254, 8.995], [8.65, 1.875, 3.421], [1.556, 8.298, 4.159], [8.804, 10.987, 8.938], [2.021, 6.08, 1.962], [5.294, 5.32, 1.044], [2.832, 9.719, 9.582], [0.001, 6.797, 6.201], [5.465, 7.498, 10.423], [7.752, 5.884, 10.579], [11.303, 3.083, 3.41], [1.554, 10.628, 0.515], [0.222, 1.542, 1.184], [7.088, 2.893, 11.09], [6.273, 0.057, 10.697], [10.582, 5.828, 3.213], [0.298, 0.717, 8.98], [5.966, 2.609, 2.301], [10.048, 8.195, 1.745], [6.076, 3.09, 7.947], [3.223, 1.35, 1.597], [8.171, 5.68, 7.479], [9.626, 3.421, 1.324], [8.108, 11.229, 5.716], [9.462, 8.344, 10.096], [1.661, 10.638, 6.157], [6.775, 8.956, 4.668], [4.7, 10.604, 7.927], [9.987, 4.517, 5.437], [4.161, 3.849, 3.933], [11.384, 3.666, 7.681], [10.374, 5.834, 0.373], [5.676, 1.502, 5.302]], "Sc": [[8.678, 4.239, 11.25], [1.002, 8.698, 6.087], [9.422, 4.113, 7.402], [8.756, 9.495, 4.737], [6.73, 6.703, 0.575]]}}, "structure_relaxed_by_dft": {"cubic_cell_side_angstrom": 11.384, "positions_angstrom": {"Al": [[10.318, 6.194, 4.96], [1.589, 8.461, 9.496], [2.253, 11.244, 4.603], [2.959, 3.085, 9.477], [9.626, 6.523, 1.905], [8.776, 9.431, 1.609], [1.589, 0.629, 1.507], [10.592, 7.023, 10.52]], "La": [[6.816, 6.661, 5.629], [7.483, 1.009, 1.476], [5.802, 10.652, 5.999], [4.367, 3.436, 6.228], [7.475, 1.613, 9.088], [3.395, 6.487, 0.104], [4.425, 8.111, 8.145], [0.799, 2.924, 5.525], [0.526, 4.067, 1.458], [1.195, 8.708, 1.981], [2.881, 6.287, 4.282], [10.828, 10.422, 10.442], [4.023, 10.81, 11.338], [10.251, 0.064, 7.025], [2.626, 0.192, 8.079], [1.455, 5.679, 7.781], [7.316, 9.459, 9.969], [6.296, 5.118, 8.861], [4.806, 2.959, 0.302], [9.506, 7.728, 7.704], [5.243, 9.068, 2.872]], "Lu": [[10.539, 1.005, 3.117], [7.64, 2.104, 5.455], [9.128, 3.994, 3.411], [4.425, 1.458, 3.418], [11.327, 2.661, 9.598], [5.847, 4.686, 3.039]], "O": [[2.585, 7.013, 9.349], [1.232, 11.213, 3.096], [2.258, 4.743, 5.801], [2.688, 2.684, 7.803], [4.153, 4.33, 9.838], [5.058, 5.829, 7.036], [7.237, 4.232, 4.628], [3.914, 10.624, 4.245], [1.58, 3.702, 10.452], [8.954, 10.671, 0.381], [6.904, 8.36, 7.695], [10.282, 9.39, 6.009], [5.171, 6.687, 3.767], [2.712, 1.553, 4.922], [9.321, 3.364, 9.597], [3.534, 8.617, 1.305], [5.583, 11.272, 2.096], [9.021, 10.484, 3.012], [2.674, 7.655, 6.63], [8.969, 7.332, 4.992], [3.533, 1.518, 10.106], [8.959, 2.219, 7.143], [7.223, 8.634, 1.245], [11.005, 0.987, 5.128], [0.641, 8.046, 10.948], [8.021, 5.732, 2.017], [0.406, 9.01, 8.319], [10.816, 6.193, 8.992], [8.59, 1.896, 3.547], [1.52, 8.264, 4.142], [8.829, 10.971, 8.943], [2.019, 5.953, 1.94], [5.275, 5.331, 0.994], [2.842, 9.673, 9.579], [11.382, 6.788, 6.212], [5.441, 7.542, 10.422], [7.736, 5.91, 10.55], [11.286, 3.082, 3.391], [1.545, 10.605, 0.477], [0.191, 1.557, 1.062], [7.023, 2.965, 10.989], [6.288, 0.092, 10.693], [10.554, 5.827, 3.221], [0.337, 0.696, 8.974], [5.954, 2.636, 2.26], [10.017, 8.216, 1.761], [6.292, 3.019, 7.697], [3.173, 1.387, 1.559], [8.194, 5.661, 7.467], [9.498, 3.334, 1.36], [8.053, 11.234, 5.784], [9.438, 8.32, 10.11], [1.664, 10.616, 6.137], [6.742, 8.959, 4.684], [4.752, 10.556, 7.96], [9.991, 4.509, 5.469], [4.149, 3.849, 3.916], [0.064, 3.633, 7.753], [10.324, 5.816, 0.41], [5.624, 1.497, 5.266]], "Sc": [[8.628, 4.254, 11.279], [1.001, 8.677, 6.069], [9.502, 4.132, 7.482], [8.713, 9.516, 4.76], [6.698, 6.732, 0.546]]}}, "run_times": ["melt and quench on the learned potential PET-MAD-S 1.6 (with VASP's single points, to correct its pressure), 6 runs (100 atoms): 6,988 to 11,383 s each on 4 vCPUs (AMD EPYC).", "r²SCAN+rVV10 relaxation in VASP, 6 runs (100 atoms): 1,806 to 10,450 s each on 16 vCPUs (AMD EPYC).", "r²SCAN response to a field in VASP, 4 runs (100 atoms): 2,657 to 5,786 s each on 16 vCPUs (AMD EPYC, Intel Xeon).", "r²SCAN+rVV10 force constants in VASP, 4 runs (100 atoms): 1,900 to 2,926 s each on 16 vCPUs (AMD EPYC).", "r²SCAN+rVV10 elastic constants in VASP, 6 runs (100 atoms): 2,870 to 4,440 s each on 16 vCPUs (AMD EPYC, Intel Xeon).", "HSE06 levels in VASP, 4 runs (100 atoms): 485 to 2,224 s each on 16 vCPUs (AMD EPYC, Intel Xeon).", "r²SCAN optical spectrum in VASP, 4 runs (100 atoms): 1,687 to 4,332 s each on 16 vCPUs (AMD EPYC)."]}